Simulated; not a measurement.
{"formula": "EuMn2O5", "space_group": "Pbam", "property": "relaxed structure and formation energy", "method": {"name": "r²SCAN+U (U = 1.7 eV on Mn)", "program": "dft", "known_error": "On oxides and halides with a U in our tests, it missed measured formation enthalpies by 0.03 eV per atom and volumes by 1% on average. Its competing phases and elements may have used any of our builds. Put on one zero, their energies agreed within 0.13 meV per atom in nine of ten, but about one magnetic run in fifty ended in another state."}, "notes": ["A learned potential took the relaxation's first steps, and DFT finished it. No distortion of lower symmetry was looked for, except any that an order of spins or orbitals brings, so the crystal may be unstable against one.", "The hull is built from a list of measured and predicted phases of these elements, in the same method. Most of those were relaxed by a learned potential and then loosely by DFT, which in a few left the potential's cell as it was.", "The energies of the metals with a U, and of O₂, F₂ and Cl₂, each have a shift that is fitted to measured formation enthalpies.", "The states at the Fermi level are averaged over about 0.1 eV.", "A label such as Mn1 counts that element's sites, in the structure's order.", "The formation energy is relative to distorted bcc Eu (antiferromagnetic in r²SCAN), Mn's fitted energy and O₂'s fitted energy.", "Our list of phases has no other structure of this formula, so none was compared.", "r²SCAN can make the volume of a compound of divalent Eu 5% too small. It also binds trivalent Eu too weakly, by about 0.6 eV for each Eu atom beyond its usual error, in our test against measurement.", "r²SCAN+U can choose the wrong magnetic order, or give one to a crystal that really has none."], "caution": "Some of these results are doubtful; see the notes after them.", "structure": {"cell": {"a": 7.41, "b": 8.551, "c": 5.735}, "sites": [["Eu", "4g", 0.141, 0.3301, 0], ["Mn", "4e", 0, 0, 0.2559], ["Mn", "4h", 0.0906, 0.65, 0.5], ["O", "4f", 0, 0.5, 0.2774], ["O", "4g", 0.1582, 0.0541, 0], ["O", "4h", 0.1512, 0.0671, 0.5], ["O", "8i", 0.1036, 0.7946, 0.2485]], "relaxed_in": "r²SCAN+U (U = 1.7 eV on Mn)", "before_relaxation": {"source": "a measured one from the Crystallography Open Database", "space_group": "Pbam", "cell": {"a": 7.392, "b": 8.564, "c": 5.69}, "sites": [["Eu", "4g", 0.1403, 0.3291, 0], ["Mn", "4e", 0, 0, 0.2573], ["Mn", "4h", 0.0879, 0.6498, 0.5], ["O", "4f", 0, 0.5, 0.2752], ["O", "4g", 0.1458, 0.0528, 0], ["O", "4h", 0.1464, 0.0604, 0.5], ["O", "8i", 0.0978, 0.7911, 0.2425]]}}, "values": {"formation_energy_eV_per_atom": -2.438, "energy_above_hull_meV_per_atom": 0, "band_gap_eV": 0.0, "states_at_fermi_level_per_eV_per_atom": 0.24, "unenhanced_sommerfeld_coefficient_mJ_per_K2_per_mol_of_atoms": 0.57, "density_g_per_cm3": 6.25, "volume_Å3_per_atom": 11.36, "magnetic_order": "ferromagnetic", "kind_of_order_is_decided_in_this_method": false, "net_moment_μB_per_formula_unit": 13.0, "dimensions_of_bonding": 3, "is_polar": false, "nearest_neighbours_Å": {"Mn–O": 1.88, "Eu–O": 2.36}, "neighbours": {"Eu": "8 O at 2.36 to 2.54 Å", "Mn1": "6 O (2 at 1.88, 2 at 1.92 and 2 at 1.93 Å) [MnO₆ octahedron, angles 81 to 98°]", "Mn2": "5 O (2 at 1.90, 2 at 1.93 and 1 at 2.04 Å) [MnO₅ square pyramid]", "O1 and O2": "2 Mn at 1.93 Å (97 to 99° apart) and 2 Eu at 2.36 to 2.43 Å", "O3": "3 Mn (2 at 1.88 and 1 at 2.04 Å)", "O4": "2 Mn at 1.90 and 1.92 Å (124° apart) and 2 Eu at 2.39 and 2.54 Å"}, "shortest_distances_of_other_pairs_Å": {"Mn–Mn": 2.8, "Eu–Mn": 3.35, "Eu–Eu": 3.58}, "lowest_mixture_of_other_formulas": [{"formula": "Eu2Mn2O7", "space_group": "Fd-3m", "share_of_atoms": 0.688, "formation_energy_eV_per_atom": -2.567, "structure_is_from": "the Materials Project"}, {"formula": "Mn2O3", "space_group": "Pbca", "share_of_atoms": 0.312, "formation_energy_eV_per_atom": -2.018, "structure_is_from": "the Materials Project"}], "energy_above_that_mixture_meV_per_atom": -43}, "measured": ["Measured at an unlisted temperature: a = 7.392 Å, b = 8.564 Å and c = 5.690 Å (Ferroelectrics 280, 131, 2002; COD 1531540). The relaxed volume is 0.9% larger. In the measured cell, the relaxed fractional coordinates put every atom within 0.10 Å of its measured place.", "Measured: density 6.32 g/cm³ (X-ray).", "Measured: volume 11.26 Å³/atom (diffraction)."], "notes_on_the_results": {"notes": ["Through its 8 O, Eu shares edges with 3 Eu and 6 Mn, and corners with 2 Eu and 4 Mn. Through its 6 O, Mn1 shares edges with 4 Eu and 2 Mn, and corners with 4 Mn (Mn–O–Mn 124 to 132°). Through its 5 O, Mn2 shares edges with 2 Eu and 1 Mn, and corners with 4 Eu and 4 Mn (Mn–O–Mn 124 to 132°).", "The relaxed crystal is itself among the listed phases, one from the Materials Project, and the Materials Project or the COD lists a sample in its space group.", "Its Eu has a moment of about 6 μB, which marks it as trivalent, or nearly so. The real trivalent ion has no moment in its ground state, since its orbital moment, which is left out here, cancels its spin. r²SCAN+U also puts its one empty majority-spin 4f level at or just above the Fermi level, which closes any real gap or makes it far too narrow.", "The magnetic order is undecided, since the lowest states are too close to rank with confidence.", "The gap depends on the order: in r²SCAN+U and on the same k-points, another state, with opposed spins and no net moment, has a gap of 0.27 eV.", "Occupations of the d shells' natural orbitals, out of 1 for each spin, with U = 1.7 eV on Mn: Mn1, majority 0.99 × 3, 0.52 × 2 and minority 0.31, 0.30, 0.12 × 2, 0.09; Mn2, majority 0.99 × 3, 0.93, 0.48 and minority 0.26, 0.13, 0.09, 0.08 × 2.", "The electrons with a U may settle in several states, and this is the lowest that a search found in this cell.", "Any gap is under 0.05 eV. Its Fermi level lies about 0.2 eV below a gap of about 1.2 eV, with 4 holes between them for every 32 atoms. r²SCAN puts europium's filled 4f states too high, which often closes a gap, and then makes its magnetic order unreliable. In that functional the crystal's electrons nearly fill whole bands, so the real one may well be a semiconductor."]}, "run_times": {"relaxation_and_ground_state": ["The learned potential PET-OMat, first guess at the structure, which DFT may not use (32 atoms): 8 s on 4 vCPUs (Intel Xeon).", "r²SCAN+U single point, 12 runs (32 atoms, spin-polarised): from 39 s to 2.1 min (both of those: 16 k-points, light settings) on 4 vCPUs (AMD EPYC), summing to 13 min.", "r²SCAN+U single point, 44 runs (spin-polarised): from 26 s to 4.0 min (both of those: 32 atoms, 72 k-points, light settings) on 16 vCPUs (AMD EPYC), summing to 56 min.", "r²SCAN+U search for the lowest filling of the orbitals, 2 runs (32 atoms, 8 k-points, spin-polarised, light settings): 1.8 to 35 min each on 4 vCPUs (AMD EPYC).", "r²SCAN+U relaxation, 8 runs (spin-polarised): from 87 s (32 atoms, 48 k-points, 6 steps) to 3.8 min (64 atoms, 72 k-points, 6 steps) on 16 vCPUs (AMD EPYC), summing to 20 min.", "r²SCAN+U single point with band energies, 2 runs (32 atoms, 240 k-points, spin-polarised): 79 s (bands at 4 k-points) and 2.2 min (bands at 143 k-points) on 16 vCPUs (AMD EPYC).", "Together these used 24 vCPU-hours."]}}